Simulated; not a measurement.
{"formula": "WNiRhIr", "space_group": "I-4m2", "property": "relaxed structure and formation energy", "method": {"name": "r²SCAN", "program": "dft", "known_error": "On alloys and other crystals with few anions or none in our tests, it missed measured formation enthalpies by 0.05 eV per atom and volumes by 1.5% on average. Its competing phases and elements may have used any of our builds. Put on one zero, their energies agreed within 0.13 meV per atom in nine of ten, but about one magnetic run in fifty ended in another state."}, "notes": ["A learned potential took the relaxation's first steps, and DFT finished it. No distortion of lower symmetry was looked for, except any that an order of spins or orbitals brings, so the crystal may be unstable against one.", "The values with spin–orbit coupling rest on a further run, with no atom moved. All the others leave it out.", "The hull is built from a list of measured and predicted phases of these elements, in the same method. Most of those were relaxed by a learned potential and then loosely by DFT, which in a few left the potential's cell as it was.", "In our tests the cohesive energies of 22 transition metals missed by 0.4 eV per atom on average, and a compound carries its elements' errors in proportion.", "The states at the Fermi level are averaged over about 0.1 eV.", "The formation energy is relative to bcc W, ferromagnetic fcc Ni, fcc Rh and fcc Ir.", "Our list of phases has no other structure of this formula, so none was compared."], "values": {"formation_energy_eV_per_atom": -0.226, "energy_above_hull_meV_per_atom": 41, "cohesive_energy_eV_per_atom": 6.52, "band_gap_eV": 0.0, "states_at_fermi_level_per_eV_per_atom": 0.83, "unenhanced_sommerfeld_coefficient_mJ_per_K2_per_mol_of_atoms": 1.96, "density_g_per_cm3": 16.48, "volume_Å3_per_atom": 13.54, "magnetic_order": "none", "formation_energy_with_spin_orbit_eV_per_atom": -0.227, "band_gap_with_spin_orbit_eV": 0.0, "states_at_fermi_level_with_spin_orbit_per_eV_per_atom": 0.82, "dimensions_of_bonding": 3, "is_polar": false, "nearest_neighbours_Å": {"Ni–Rh": 2.66, "W–Ir": 2.66, "W–Rh": 2.66}, "neighbours": {"W": "4 Rh at 2.66 Å, 4 Ir at 2.66 Å and 4 Ni at 2.72 Å [cuboctahedron]", "Ni": "4 Rh at 2.66 Å, 4 Ir at 2.66 Å and 4 W at 2.72 Å [cuboctahedron]", "Rh": "4 W at 2.66 Å, 4 Ni at 2.66 Å and 4 Ir at 2.72 Å [cuboctahedron]", "Ir": "4 W at 2.66 Å, 4 Ni at 2.66 Å and 4 Rh at 2.72 Å [cuboctahedron]"}, "shortest_distances_of_other_pairs_Å": {"W–W": 3.84, "Ni–Ni": 3.84, "Rh–Rh": 3.84, "Ir–Ir": 3.84}, "lowest_mixture_of_other_formulas": [{"formula": "WNi2Ir", "space_group": "Pmn2_1", "share_of_atoms": 0.5, "formation_energy_eV_per_atom": -0.214, "structure_is_from": "our own calculations"}, {"formula": "WRh2Ir", "space_group": "Ama2", "share_of_atoms": 0.5, "formation_energy_eV_per_atom": -0.32, "structure_is_from": "OQMD"}], "energy_above_that_mixture_meV_per_atom": 41}, "structure": {"cell": {"a": 3.84, "c": 7.348}, "sites": [["W", "2a", 0, 0, 0], ["Ni", "2b", 0, 0, 0.5], ["Rh", "2c", 0, 0.5, 0.25], ["Ir", "2d", 0, 0.5, 0.75]], "relaxed_in": "r²SCAN", "before_relaxation": {"source": "a calculated one from the Alexandria database", "space_group": "I-4m2", "cell": {"a": 3.873, "c": 7.432}, "sites": [["W", "2a", 0, 0, 0], ["Ni", "2b", 0, 0, 0.5], ["Rh", "2c", 0, 0.5, 0.25], ["Ir", "2d", 0, 0.5, 0.75]]}}, "notes_on_the_results": {"notes": ["Weak moments appear on a coarse mesh of k-points, but not on the finest."]}, "run_times": {"relaxation_and_ground_state": ["The learned potential PET-OMat, first guess at the structure, which DFT may not use (4 atoms): 8 s on 4 vCPUs (AMD EPYC).", "r²SCAN single point, 14 runs: from 6 s (4 atoms, 147 k-points, spin-polarised) to 35 s (8 atoms, 300 k-points, spin-polarised, light settings) on 4 vCPUs (AMD EPYC), summing to 3.2 min.", "r²SCAN relaxation, 2 runs (4 atoms, 800 k-points, spin-polarised, 5 steps): 25 to 26 s each on 4 vCPUs (AMD EPYC).", "r²SCAN relaxation, 3 runs (4 atoms, 3,888 k-points, 4 steps): from 14 s to 27 s (spin-polarised) on 16 vCPUs (AMD EPYC), summing to 67 s.", "r²SCAN single point with band energies (4 atoms, 800 k-points, bands at 336 k-points): 17 s on 4 vCPUs (AMD EPYC).", "r²SCAN single point with density of states (4 atoms, 15×15×15 k-mesh): 19 s on 4 vCPUs (AMD EPYC).", "r²SCAN+SOC single point with density of states (4 atoms, 15×15×15 k-mesh): 22 s on 16 vCPUs (AMD EPYC).", "Together these used 43 vCPU-minutes."]}}